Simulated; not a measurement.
{"formula": "YAgO", "space_group": "P4/nmm", "property": "Bader charges", "method": {"name": "r²SCAN, with Bader's analysis of the density", "program": "our DFT code", "known_error": "In our tests on over 100 crystals, our DFT code's and VASP's mean charges of an element differed by 0.01 e in the median, and by about 0.3 e at most, in perchlorates, where our DFT code's match a calculation with all the electrons."}, "notes": ["A Bader charge is not an oxidation state: in a salt it's usually smaller, and in an alloy it also counts how the atoms share the space.", "Our own script averages the atoms' charges, and gives any maximum of the density on a bond between two like atoms of a non-metal or metalloid to those atoms.", "Electrons between the atoms, as in an electride, count as an atom's unless the density has a maximum there.", "The remaining notes are on the crystal's structure and ground state.", "r²SCAN puts Cu's and Ag's filled d levels too high, so such a compound's gap is typically 0.8 to 1.5 eV too narrow, and can close."], "values": {"mean_charges_e": {"Ag": -0.63, "Y": 2.07, "O": -1.44}, "mean_basin_volumes_Å3": {"Ag": 27.2, "Y": 14.2, "O": 13.7}}, "structure": {"origin_choice": 2, "cell": {"a": 3.84, "c": 7.476}, "sites": [["Ag", "2c", 0.25, 0.25, 0.4385], ["Y", "2c", 0.25, 0.25, 0.8517], ["O", "2a", 0.75, 0.25, 0]], "relaxed_in": "r²SCAN", "starting_structure": "a calculated one from the Open Quantum Materials Database"}, "ground_state": {"method": "r²SCAN", "program": "our DFT code", "energy_above_hull_meV_per_atom": 81, "magnetic_order": "none"}, "run_times": {"this_property": ["Our DFT code, r²SCAN single point with Bader charges (6 atoms, 810 k-points): 14 s on 4 vCPUs (Intel Xeon)."]}}